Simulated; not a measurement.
{"formula": "BaCl4", "space_group": "P-1", "property": "spin–orbit splittings at the band edges", "method": {"name": "r²SCAN with spin–orbit coupling", "program": "dft", "known_error": "In our tests on 11 semiconductors with no atom heavier than tellurium, r²SCAN's split-off energies were typically 5% under the measured ones (in Carrier and Wei, arXiv:cond-mat/0403409), while its gaps are usually too narrow, and its spin splittings have had only one test against measurement (Sakano et al., arXiv:1205.3005)."}, "notes": ["The bands, and so the gap, were made self-consistent with spin–orbit coupling, with no atom moved.", "The crystal has an inversion, which with time reversal keeps every level twofold, so no band's spins are split.", "Coordinates of k are in the reciprocal axes of the conventional cell.", "The remaining notes are on the crystal's structure and ground state.", "The gap of a halide in r²SCAN+rVV10 is typically 25 to 35% too narrow, by our tests."], "structure": {"cell": {"a": 4.993, "b": 7.545, "c": 7.916, "alpha": 110.34, "beta": 90.52, "gamma": 93.54}, "sites": [["Ba", "2i", 0.2295, 0.3955, 0.2128], ["Cl", "2i", 0.0807, 0.019, 0.7789], ["Cl", "2i", 0.2481, 0.3686, 0.5916], ["Cl", "2i", 0.2851, 0.709, 0.039], ["Cl", "2i", 0.375, 0.8603, 0.6259]], "relaxed_in": "r²SCAN+rVV10", "starting_structure": "a calculated one from the Open Quantum Materials Database"}, "values": {"r²SCAN_gap_without_the_coupling_eV": 2.86, "r²SCAN_gap_with_the_coupling_eV": 2.85, "valence_top_at": "zone-boundary point k = (0.5, −0.5, 0.5)", "conduction_bottom_at": "near k = (0.17, 0, −0.27)", "valence_spin_splitting_meV": 0, "valence_spin_splitting_coefficient_α_eV_Å": 0, "conduction_spin_splitting_meV": 0, "conduction_spin_splitting_coefficient_α_eV_Å": 0}, "ground_state": {"method": "r²SCAN+rVV10", "program": "dft", "energy_above_hull_meV_per_atom": 40, "magnetic_order": "none"}, "notes_on_the_results": {"notes": ["Without the coupling, neither edge is a threefold level that lies clear of the other bands, so no split-off energy is given."]}, "run_times": {"this_property": ["r²SCAN single point (10 atoms, 36 k-points): 9 s on 4 vCPUs (AMD EPYC).", "r²SCAN single point (10 atoms, 160 k-points): 9 s on 16 vCPUs (AMD EPYC).", "r²SCAN single point with band energies (10 atoms, 36 k-points, bands at 148 k-points): 7 s on 16 vCPUs (AMD EPYC).", "r²SCAN single point with band energies (10 atoms, 36 k-points, bands at 45 k-points): 12 s on 4 vCPUs (AMD EPYC).", "r²SCAN+SOC single point with band energies (10 atoms, 36 k-points, with a search for the band edges over many further k-points): 12 s on 16 vCPUs (AMD EPYC).", "Together these used 8.9 vCPU-minutes."]}}